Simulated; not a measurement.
{"subject": "Diffusion of one Hf adatom at an A step (with a square microfacet) of Ag(111)", "series": ["Adatoms at an A step (with a square microfacet) of Ag(111), in which the adatom changes", "Hf adatoms at an A step (with a square microfacet) of metals' close-packed faces, in which the substrate's metal changes"], "substrate": "The cell has Ag₈₀ and one adatom, in 11.53 × 11.89 Å at 90°, and is 24.9 Å high. It was cut from the fcc crystal (a = 4.077 Å in r²SCAN+rVV10), with close-packed rows along x, and its lowest 40 atoms are held. The slab is the vicinal (3 2 2) face, whose straight steps have no kinks and lie only four or five rows apart. The clean slab was relaxed in each semilocal method, also from one random shake, which found nothing lower by over 0.02 eV. No other reconstruction was tried, whatever the real face does.", "method": {"r²SCAN+rVV10": "Plane-wave PAW in the DFT code, with a cutoff of 450 eV (the middle of a smooth one), 3 × 3 k-points centred on Γ, Gaussian smearing of 0.15 eV extrapolated to zero, and a dipole correction. Spin is collinear, with a free moment. Each site and saddle is converged to 0.03 eV/Å on DFT's own forces, and each saddle's DFT curvature along its path is negative or nearly zero, unless a doubt says otherwise. Forces had an SCF tolerance of 1e-6 eV an atom, which is looser than the default. Each energy had the default, and the program's search for lower electronic states.", "PBEsol": "Converged in the same way at its own lattice constant (-0.6%), with a cutoff of 420 eV. r²SCAN+rVV10's points didn't give its barriers, so it had a search of its own, from those paths.", "RPBE": "Converged in the same way at its own lattice constant (+3.3%), with a cutoff of 420 eV. r²SCAN+rVV10's points didn't give its barriers, so it had a search of its own, from those paths.", "search": "The learned potential PET-MAD-S v1.6.0 and then PET-OMat-S v1.0.0, corrected to this case's 40 r²SCAN+rVV10 points, proposed the structures. From 19 unlike places it found 6 sites and traced 5 paths between sites, and 2 exchanges with one surface atom, of which DFT followed the lowest if it came within about 0.6 eV of the hops. Every energy here is DFT's, but which sites a saddle joins, and the stability of each point in other directions, rest on that corrected potential.", "left_out": "The energies have no zero-point or thermal part, and no spin–orbit coupling. The cell is neutral, and the surface has no defects but those named."}, "known_errors": ["Against 5 measured barriers along steps, r²SCAN+rVV10's median error is 35% (0.27 eV), and against 10 measured Ehrlich–Schwoebel barriers it is 0.15 eV (120% of their mean size), with 0.68 eV the worst. PBEsol's are 39% and 136%, and RPBE's 30% and 98%. Always guessing the median measured value would err by 18% and 0.05 eV (44%), so both miss our marks. It was noticed afterwards that one measured descent probably counts from a trap at the step's brink. Counted so, r²SCAN+rVV10's median error falls to 0.10 eV (85%), which still misses. Real steps have kinks, at which descent can be easier. On flat faces, mostly of metals, r²SCAN+rVV10's barriers have a median error of 26% against 87 measurements, which misses our mark of 20%.", "Against 26 measured adsorption energies of metal atoms, nearly all on metals, r²SCAN+rVV10's median error is 26% (0.53 eV; always guessing the measured median gives 15%), and it binds too strongly in 21. That misses our mark of 10%.", "A harder search from other starts, begun on another potential, was made for 7 random cases of this sort (1 slower one had not ended, and may do worse). It changed none of 27 barriers by over 0.03 eV, and 1 more had a value in only one of the searches. Rearranged structures are only met by chance, and it met one over 0.1 eV below the usual search's lowest in none of those cases.", "In 4 random cases at steps, one more layer with a finer k-mesh and more vacuum changed barriers by a mean of 0.02 eV (4% of their mean size) and at most 0.05 eV, and adsorption energies by a mean of 0.01 eV (1% or less of their mean size) and at most 0.01 eV. It changed one case's Ehrlich–Schwoebel barriers by more, from +0.09 to -0.06 eV by a hop, and from -0.07 to -0.16 by exchange. Wider terraces weren't tried. "], "meanings": "An adsorption energy is from the clean slab and the free atom, and is negative where the atom binds. The terrace's hop runs along the step, between the first and second rows behind the edge's own. A barrier for descending counts from the lowest site at the brink, or from the terrace's if the brink has none. An Ehrlich–Schwoebel barrier is the descent's saddle less that of the terrace's hop. In an exchange the adatom takes the place of an atom of the edge, and pushes it out to the step's foot. Exchange on the terrace and along the foot isn't covered, though on some (100) faces it is the terrace's easier move. Here the descents count from the brink in r²SCAN+rVV10 and PBEsol, but from the terrace in RPBE, so those barriers aren't like for like.", "doubts": ["Some of these results are doubtful; see the notes after them."], "energies_eV": {"barrier for hopping on the terrace": {"PBEsol": 0.064, "RPBE": 0.069}, "barrier for hopping along the step's foot": {"r²SCAN+rVV10": 0.362, "PBEsol": 0.44, "RPBE": 0.385}, "barrier for descending by a hop": {"r²SCAN+rVV10": 0.751, "PBEsol": 0.913, "RPBE": 0.793}, "barrier for descending by exchange": {"r²SCAN+rVV10": 0.012, "PBEsol": 0.001, "RPBE": 0.142}, "adsorption energy at the step's foot": {"r²SCAN+rVV10": -4.274, "PBEsol": -4.969, "RPBE": -3.449}, "adsorption energy in the rearranged structure": {"r²SCAN+rVV10": -5.018}}, "agreement_between_methods": ["The barrier for hopping along the step's foot spans 0.078 eV among these 3 methods, or 20% of their mean size.", "The adsorption energy at the step's foot spans 1.520 eV among these 3 methods, or 36% of their mean size.", "Of descent by a hop and descent by exchange, descent by exchange is lower in r²SCAN+rVV10, PBEsol and RPBE.", "They agree on the sign of each energy that more than one of them gives."], "rates_per_second": {"about": "At 25, 100, 250 and 400 °C, for crossing one copy of that saddle from the site that its barrier counts from, by transition-state theory with no tunnelling or recrossing. Every method takes r²SCAN+rVV10's prefactors, which treat the adatom alone, on a held slab, as a quantum harmonic oscillator. The prefactors haven't been checked against measurements, and an error of 0.1 eV in a barrier changes a rate 49-fold at 25 °C and 5.6-fold at 400 °C.", "hopping on the terrace": {"prefactor": "1.4e12, 1.4e12, 1.4e12, 1.4e12 (from vibrations of 1.1, 2.3 and 3.2 THz at the site, and 1.9 and 3.1 THz across the saddle)", "note": "The barrier is under 3 kT from 25 °C in PBEsol and RPBE, and from 100 °C in r²SCAN+rVV10. The motion is then no longer by separate hops, and the rate is only a scale.", "r²SCAN+rVV10": "5.6e10, 1.1e11, 2.2e11, 3.3e11", "PBEsol": "1.1e11, 1.9e11, 3.3e11, 4.5e11", "RPBE": "9.4e10, 1.6e11, 3.0e11, 4.2e11", "fastest_over_slowest": "2, 1.8, 1.5, 1.4"}, "hopping along the step's foot": {"prefactor": "2.3e12, 2.3e12, 2.3e12, 2.3e12 (from vibrations of 2.1, 2.7 and 3.2 THz at the site, and 2.5 and 3.2 THz across the saddle)", "r²SCAN+rVV10": "1.7e6, 2.9e7, 7.4e8, 4.4e9", "PBEsol": "8.3e4, 2.6e6, 1.3e8, 1.2e9", "RPBE": "7.1e5, 1.4e7, 4.4e8, 3.0e9", "fastest_over_slowest": "21, 11, 5.6, 3.8"}, "descending by a hop": {"prefactor": "2.0e12, 1.9e12, 1.9e12, 1.9e12 (from vibrations of 1.4, 2.4 and 3.1 THz at the site, and 1.9 and 2.9 THz across the saddle)", "r²SCAN+rVV10": "3.9e-1, 1.4e2, 1.1e5, 4.6e6", "PBEsol": "7.2e-4, 9.1e-1, 3.1e3, 2.8e5", "RPBE": "7.7e-2, 3.8e1, 4.5e4, 2.2e6", "fastest_over_slowest": "5.5e2, 1.5e2, 36, 16"}, "descending by exchange": {"prefactor": "1.4e12, 1.4e12, 1.4e12, 1.4e12 (assumed to be that for hopping on the terrace, so these rates may be tenfold off or more)", "note": "The barrier is under 3 kT from 25 °C in r²SCAN+rVV10 and PBEsol, and from 400 °C in RPBE. The motion is then no longer by separate hops, and the rate is only a scale.", "r²SCAN+rVV10": "8.6e11, 9.4e11, 1.0e12, 1.1e12", "PBEsol": "1.3e12, 1.3e12, 1.3e12, 1.3e12", "RPBE": "5.5e9, 1.7e10, 5.9e10, 1.2e11", "fastest_over_slowest": "2.4e2, 80, 23, 11"}}, "sites_and_saddles_in_r²SCAN+rVV10": {"terrace site": {"nearest_neighbours_A": "2 Ag at 2.63, 1 Ag at 2.92, 1 Ag at 3.00", "distance_beyond_the_edge's_row_A": -4.98, "height_over_the_edge's_row_A": 2.02, "most_displaced_atom_of_the_slab": "Ag, by 0.22 Å", "adatom's_Bader_charge_e": 1.02, "cell's_moment_muB": 1.36, "change_in_the_work_function_eV": -0.54, "atoms_around_the_adatom_A": "Hf 0.00 0.00 0.00; Ag -1.62 -0.50 -2.01; Ag 1.62 -0.50 -2.01; Ag 0.00 1.93 -2.19; Ag 0.00 -2.73 -1.23; Ag -2.89 1.98 -2.32; Ag 2.89 1.98 -2.32"}, "saddle on the terrace": {"nearest_neighbours_A": "1 Ag at 2.64, 1 Ag at 2.67, 1 Ag at 2.71", "distance_beyond_the_edge's_row_A": -3.27, "height_over_the_edge's_row_A": 2.04, "most_displaced_atom_of_the_slab": "Ag, by 0.19 Å", "adatom's_Bader_charge_e": 0.99, "adatom's_Hirshfeld_moment_muB": 1.06, "cell's_moment_muB": 1.22, "change_in_the_work_function_eV": -0.59, "adatom's_rough_share_of_the_motion_along_the_path": 0.66, "atoms_around_the_adatom_A": "Hf 0.00 0.00 0.00; Ag -1.42 -1.31 -1.80; Ag 0.18 1.31 -2.32; Ag 1.67 -1.23 -1.73; Ag -2.68 1.19 -2.16; Ag 0.15 -3.56 -1.30; Ag 3.03 1.21 -2.20"}, "site at the brink": {"energy_over_the_terrace_site_eV": 0.085, "nearest_neighbours_A": "1 Ag at 2.63, 1 Ag at 2.65, 1 Ag at 2.87, 1 Ag at 2.95", "distance_beyond_the_edge's_row_A": -1.13, "height_over_the_edge's_row_A": 1.89, "most_displaced_atom_of_the_slab": "Ag, by 0.52 Å", "adatom's_Bader_charge_e": 1.02, "adatom's_Hirshfeld_moment_muB": 1.05, "cell's_moment_muB": 1.44, "change_in_the_work_function_eV": -0.53, "atoms_around_the_adatom_A": "Hf 0.00 0.00 0.00; Ag -0.96 1.11 -2.18; Ag 0.74 -1.96 -1.63; Ag 1.93 0.89 -1.93; Ag -2.15 -1.38 -1.48; Ag 3.48 -1.46 -1.57"}, "saddle of the descent by a hop": {"energy_over_the_terrace_site_eV": 0.836, "nearest_neighbours_A": "2 Ag at 2.65", "distance_beyond_the_edge's_row_A": 1.08, "height_over_the_edge's_row_A": 1.84, "most_displaced_atom_of_the_slab": "Ag, by 0.12 Å", "adatom's_Bader_charge_e": 0.79, "adatom's_Hirshfeld_moment_muB": 1.26, "cell's_moment_muB": 1.45, "change_in_the_work_function_eV": -0.54, "adatom's_rough_share_of_the_motion_along_the_path": 0.89, "atoms_around_the_adatom_A": "Hf 0.00 0.00 0.00; Ag -1.56 0.68 -2.03; Ag 1.55 0.68 -2.03; Ag 0.00 3.07 -2.36; Ag 1.44 -1.53 -3.80; Ag -1.44 -1.53 -3.80"}, "saddle of the descent by exchange": {"energy_over_the_terrace_site_eV": 0.097, "nearest_neighbours_A": "2 Ag at 2.64, 1 Ag at 2.80, 1 Ag at 2.95", "distance_beyond_the_edge's_row_A": -1.02, "height_over_the_edge's_row_A": 1.74, "most_displaced_atom_of_the_slab": "Ag, by 0.83 Å", "adatom's_Hirshfeld_moment_muB": 0.99, "cell's_moment_muB": 1.39, "change_in_the_work_function_eV": -0.46, "adatom's_rough_share_of_the_motion_along_the_path": 0.26, "atoms_around_the_adatom_A": "Hf 0.00 0.00 0.00; Ag -0.62 -2.13 -1.43; Ag 1.14 1.25 -2.03; Ag -1.78 1.10 -1.86; Ag 2.29 -1.26 -1.36; Ag -3.24 -1.26 -1.41; Ag 1.03 -1.11 -3.85"}, "site at the step's foot": {"nearest_neighbours_A": "1 Ag at 2.69, 1 Ag at 2.70, 1 Ag at 2.76, 1 Ag at 2.81, 1 Ag at 2.82", "distance_beyond_the_edge's_row_A": 2.47, "height_over_the_edge's_row_A": -0.17, "most_displaced_atom_of_the_slab": "Ag, by 0.13 Å", "adatom's_Bader_charge_e": 1.3, "adatom's_Hirshfeld_moment_muB": 0.0, "change_in_the_work_function_eV": -0.29, "atoms_around_the_adatom_A": "Hf 0.00 0.00 0.00; Ag 1.53 0.23 -2.20; Ag -1.54 0.23 -2.20; Ag 0.00 -2.22 -1.64; Ag -1.45 2.40 -0.26; Ag 1.45 2.40 -0.26; Ag 0.00 2.68 -2.70; Ag 2.86 -2.19 -1.62; Ag -2.87 -2.19 -1.62"}, "saddle along the step's foot": {"energy_over_the_terrace_site_eV": -0.652, "nearest_neighbours_A": "1 Ag at 2.61, 1 Ag at 2.79, 2 Ag at 2.82", "distance_beyond_the_edge's_row_A": 2.88, "height_over_the_edge's_row_A": -0.22, "most_displaced_atom_of_the_slab": "Ag, by 0.36 Å", "adatom's_Bader_charge_e": 1.2, "adatom's_Hirshfeld_moment_muB": 0.83, "cell's_moment_muB": 1.16, "change_in_the_work_function_eV": -0.24, "adatom's_rough_share_of_the_motion_along_the_path": 0.84, "atoms_around_the_adatom_A": "Hf 0.00 0.00 0.00; Ag 0.00 0.72 -2.50; Ag 0.00 2.77 -0.30; Ag 1.44 -1.81 -1.61; Ag -1.45 -1.80 -1.61; Ag 2.83 0.60 -2.07; Ag -2.84 0.60 -2.07; Ag 2.83 2.78 -0.29; Ag -2.84 2.78 -0.29"}, "rearranged structure": {"energy_over_the_terrace_site_eV": -1.758, "nearest_neighbours_A": "1 Ag at 2.80, 1 Ag at 2.81, 2 Ag at 2.84, 1 Ag at 2.87, 2 Ag at 2.88, 1 Ag at 2.91", "distance_beyond_the_edge's_row_A": 0.08, "height_over_the_edge's_row_A": -0.03, "most_displaced_atom_of_the_slab": "Ag, by 2.89 Å, with its neighbours 1 Ag at 2.76, 2 Ag at 2.80, 1 Hf at 2.84, 1 Ag at 2.85 Å", "adatom's_Bader_charge_e": 1.5, "adatom's_Hirshfeld_moment_muB": 0.2, "cell's_moment_muB": 0.37, "change_in_the_work_function_eV": -0.02, "atoms_around_the_adatom_A": "Hf 0.00 0.00 0.00; Ag 1.43 0.31 -2.39; Ag -1.46 0.32 -2.38; Ag -1.51 -2.35 0.50; Ag 0.01 -2.16 -1.84; Ag -1.45 2.46 -0.36; Ag 2.88 0.10 0.05; Ag 1.42 2.49 -0.34; Ag -2.90 0.05 0.12; Ag 2.86 -2.12 -1.73; Ag -0.01 2.78 -2.83; Ag -2.96 -2.13 -1.83"}}, "clean_surface": {"work_function_eV": {"r²SCAN+rVV10": 4.37, "PBEsol": 4.47, "RPBE": 4.13}}, "free_atom": {"moment_muB": {"r²SCAN+rVV10": 2.0, "PBEsol": 2.0, "RPBE": 2.0}}, "notes_on_the_results": {"doubts": ["The search met a structure in which the atom has gone beneath the surface, or displaced or reacted with its atoms, and which is 0.74 eV lower in r²SCAN+rVV10, 0.73 eV lower in PBEsol and 0.84 eV lower in RPBE. So any barriers are those of a metastable adatom. In r²SCAN+rVV10 that structure is the exchange's end."]}, "run_times": ["r²SCAN+rVV10 relaxation of a bulk metal in the DFT code (1 atoms): 8 s on 8 vCPUs (AMD EPYC).", "r²SCAN+rVV10 relaxation of a clean slab (80 atoms): 582 s on 16 vCPUs (AMD EPYC).", "search for sites and paths on the learned potential PET-MAD-S v1.6.0 (81 atoms): 372 s on 8 vCPUs (Intel Xeon).", "r²SCAN+rVV10 single points that steer the search in the DFT code, 10 runs (81 atoms): 15 to 59 s each on one H100.", "search for sites and paths on the learned potential PET-OMat-S v1.0.0, corrected to the DFT points so far, 13 runs (81 atoms): 122 to 517 s each on 8 vCPUs (AMD EPYC, Intel Xeon).", "r²SCAN+rVV10 points that settle a minimum, and its search for lower states, in the DFT code, 5 runs (81 atoms): 44 to 85 s each on one H100.", "r²SCAN+rVV10 points that settle a saddle, and its search for lower states, in the DFT code, 5 runs (81 atoms): 49 to 75 s each on one H100.", "r²SCAN+rVV10 single point of a clean slab, with the search for lower states, in the DFT code (80 atoms): 479 s on 16 vCPUs (AMD EPYC).", "r²SCAN+rVV10 states of a free atom in the DFT code (1 atoms): 61 s on 8 vCPUs (AMD EPYC).", "r²SCAN+rVV10 single points for the adatom's vibrations in the DFT code, 6 runs (81 atoms): 26 to 69 s each on one H100.", "PBEsol relaxation of a bulk metal in the DFT code (1 atoms): 8 s on 8 vCPUs (AMD EPYC).", "PBEsol relaxation of a clean slab, 2 runs (80 atoms): 45 to 281 s each on 16 vCPUs (AMD EPYC).", "PBEsol single point of a clean slab, with the search for lower states, in the DFT code (80 atoms): 314 s on 16 vCPUs (AMD EPYC).", "PBEsol states of a free atom in the DFT code (1 atoms): 22 s on 8 vCPUs (AMD EPYC).", "PBEsol points that settle a minimum, and its search for lower states, in the DFT code, 5 runs (81 atoms): 32 to 79 s each on one H100.", "PBEsol points that settle a saddle, and its search for lower states, in the DFT code, 5 runs (81 atoms): 40 to 67 s each on one H100.", "PBEsol single points that steer the search in the DFT code, 2 runs (81 atoms): 17 to 20 s each on one H100.", "RPBE relaxation of a bulk metal in the DFT code (1 atoms): 8 s on 8 vCPUs (AMD EPYC).", "RPBE relaxation of a clean slab, 2 runs (80 atoms): 29 to 292 s each on 16 vCPUs (AMD EPYC).", "RPBE single point of a clean slab, with the search for lower states, in the DFT code (80 atoms): 360 s on 16 vCPUs (AMD EPYC).", "RPBE states of a free atom in the DFT code (1 atoms): 27 s on 8 vCPUs (AMD EPYC).", "RPBE points that settle a minimum, and its search for lower states, in the DFT code, 3 runs (81 atoms): 35 to 99 s each on one H100.", "RPBE points that settle a saddle, and its search for lower states, in the DFT code, 6 runs (81 atoms): 40 to 76 s each on one H100.", "RPBE single points that steer the search in the DFT code, 4 runs (81 atoms): 12 to 26 s each on one H100."]}